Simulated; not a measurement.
{"formula": "CuNbO3", "space_group": "P2_1/c", "property": "point defect", "of": {"defect": "Cu on Nb's site"}, "method": {"name": "HSE06 supercell at one k-point, with the atoms held where r²SCAN left them after a search in PBEsol, and corrected for its size", "program": "VASP 6.6.1, with our DFT code for the band gap and the permittivities, and pydefect 0.10.1 for the correction"}, "notes": ["Charges from −2 to −4 were calculated, in a supercell of 80 atoms whose images lie 10.2 Å apart. There, at one mean-value k-point, away from Γ, VASP relaxed eleven defect structures with PBEsol, and then, with r²SCAN, the best at each charge that the defect held. A relaxation stops, often at its first step in the second functional, once it is predicted to gain under 4 meV more in the first or 8 meV in the second, and that gain is counted. One that runs out of steps may have up to 50 meV left. The size correction (after Kumagai and Oba) uses a static permittivity of 35 to 54 by axis. Of two sites it is on the one that is lowest at a charge of −4, by 0.00 eV in PBEsol. Its other charges were started only there, and on another site its levels may differ.", "VASP then ran HSE06 on four of the defect's structures and on the perfect cell, with the atoms held. Those are the states that were stable in r²SCAN or might become so, with any other spin that lay lowest in PBEsol but that neither of the two could hold, and the hybrid hasn't tested any other charge. The valence-band top is the perfect cell's highest level, moved by r²SCAN's step from its k-point to the true top, and the gap of 1.8 eV is HSE06's by our DFT code.", "Where Cu has a partly filled d or f shell, its levels are less sure, since its structures and spins come from semilocal functionals, and a hybrid too can misplace such a shell.", "Each charge's spin was chosen at a k-point that splits degenerate levels, and in PBEsol unless another came close there, so a higher one may be the true one. Only the nearest neighbours are listed, so longer bonds may be left out.", "The remaining notes are on the crystal's structure and ground state.", "A real form can lie above another if it is made at high pressure or temperature. DFT can also misrank two forms, as r²SCAN puts rutile above anatase, and hcp Co above bcc.", "r²SCAN binds monovalent Cu in oxides too weakly against divalent Cu and the metal, by about 0.1 eV for each Cu atom in our test against measurement. So it makes Cu₂O unstable against CuO and Cu, though the real one is stable.", "r²SCAN puts Cu's and Ag's filled d levels too high, so such a compound's gap is typically 0.8 to 1.5 eV too narrow, and can close."], "caution": "Some of these results are doubtful; see the notes after them.", "values": {"host_band_gap_eV": 1.82, "stable_charges": null, "transition_levels": [{"charges": "0/-1", "above_valence_band_eV": null, "below_conduction_band_eV": null}, {"charges": "-1/-2", "above_valence_band_eV": null, "below_conduction_band_eV": null}, {"charges": "-2/-3", "above_valence_band_eV": 1.06, "below_conduction_band_eV": 0.76}]}, "structure": {"cell": {"a": 5.65, "b": 5.115, "c": 7.685, "beta": 95.35}, "sites": [["Cu", "4e", 0.2403, 0.2303, 0.0025], ["Nb", "4e", 0.2584, 0.732, 0.2815], ["O", "4e", 0.0527, 0.0646, 0.8079], ["O", "4e", 0.247, 0.6215, 0.0056], ["O", "4e", 0.437, 0.0549, 0.1917]], "relaxed_in": "r²SCAN", "starting_structure": "a measured one from the Crystallography Open Database"}, "ground_state": {"method": "r²SCAN", "program": "our DFT code", "energy_above_hull_meV_per_atom": 73, "magnetic_order": "none"}, "notes_on_the_results": {"notes": ["As the Fermi level rises through the gap, the defect's charge seems to go from 0 to −1, then −2, then −3. (0/−1) isn't settled: at a charge of 0, a further hole may well be held like the one before it, but this method can't show by how much. (−1/−2) isn't settled: at a charge of −1, a further hole may well be held like the one before it, but this method can't show by how much. (−2/−3) lies 1.06 eV above the valence-band top and 0.76 eV below the conduction-band bottom. It isn't known whether the defect can turn positive.", "Counting from the valence-band top, the study from r²SCAN's energies, in the same gap, has (0/−1) not settled; (−1/−2) not settled; (−2/−3) at 1.26 eV; (−3/−4) at 1.45 eV. Not all of that study's levels are settled.", "At a charge of −3, with one unpaired electron and 75% of the atoms' spin on one Cu, it has 6 O at 2.03 to 2.25 Å, where Nb had 6 O at 1.89 to 2.19 Å. At a charge of −2, with two unpaired electrons and 72% of the atoms' spin on two Cu, it has 6 O at 1.96 to 2.32 Å, where Nb had 6 O at 1.89 to 2.19 Å, and lies 0.3 Å off the site, and one Cu atom has moved 0.9 Å towards the defect's site.", "At a charge of −4, HSE06 leaves a force of 1.6 eV/Å, net of any in the perfect cell, on an atom of a localised state that misses being stable by 0.01 eV, so that state might gain up to some tenths of an eV by relaxing.", "The remaining notes are on the crystal's structure and ground state.", "The crystal's relaxation began in space group Pc with 20 atoms in the primitive cell, and ended within 0.03 Å of the higher symmetry of space group P2_1/c.", "Another structure of this formula, a measured one (COD 1530352) in space group C2/m, lies 41 meV per atom below the crystal."], "on_the_method": {"known_error": "This sort of defect wasn't checked systematically, but donors' levels deeper than 0.1 eV were 0.3 eV from measured ones on average, and anion vacancies' 0.5 eV."}}, "run_times": {"this_property": ["Our DFT code, r²SCAN single point (20 atoms, 48 k-points): 16 s on 4 vCPUs (Intel Xeon).", "Our DFT code, r²SCAN single point (20 atoms, 168 k-points): 8 s on 16 vCPUs (AMD EPYC).", "Our DFT code, HSE06 single point with band energies (20 atoms, 72 k-points, bands at 4 k-points): 2.9 min on 16 vCPUs (Intel Xeon).", "Our DFT code, r²SCAN single point with band energies (20 atoms, 80 k-points, bands at 4 k-points): 19 s on 4 vCPUs (Intel Xeon).", "Our DFT code, r²SCAN DFPT Γ-point phonons, permittivity and Born charges with their ground state (20 atoms, 96 k-points, further k-points of its own for the field's response): 1.9 min on 16 vCPUs (AMD EPYC).", "pydefect, finite-size charge corrections, 25 runs: 2 to 3 s each on 4 vCPUs, summing to 68 s.", "Its runs, timed or not, include those on the perfect crystal, and the semilocal search for the defect's structures."]}}